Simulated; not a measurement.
{"formula": "HfNH", "space_group": "F-43m", "property": "orbital make-up of the electronic states", "method": {"name": "r²SCAN, with Löwdin's projections of the states", "program": "our DFT code", "known_error": "In our tests on 61 crystals, our DFT code and VASP agreed within 0.05 eV on a centre and 1 point on a share nine times in ten, but another choice of orbitals often changes a share by 10 to 60% of itself, and typically moves a centre by 0.1 eV, or by 0.3 for an early metal's d and 0.7 for a metal's p."}, "notes": ["Our DFT code projects the states on free atoms' orbitals, made orthogonal by Löwdin's method, and our own script averages over energy, so counts and shares are approximate.", "A shell's centre is the mean energy of the middle 80% of its filled states, over all its element's atoms, and its marks are the means around their 10% and 90% points. Its count includes its share of the bonds, so a formally empty shell has one too.", "What a shell has below the lowest energy that is counted, as in the 2s bands of N, O and F, is left out, so its count can be short.", "Energies are from the valence-band top, and states are counted down to −12 eV. A shell may have gaps between its marks, so its centre is a mean and needn't be a level. Weight in a distant band can pull a mark far out, and the centre too.", "The shares of the highest filled and the lowest empty state are means over any states that are degenerate with them. Those within 0.3 eV can differ, since a flatter band nearby can outweigh that state.", "The rest of the states lies in shells that aren't named, such as most elements' outer s, or in no orbital, as between the atoms. Most metals' empty p shells aren't projected on, so their neighbours' counts and shares take in part of that weight.", "These states are calculated without spin–orbit coupling, which would split Hf 5d.", "The remaining notes are on the crystal's structure and ground state.", "The gap in r²SCAN is typically 20 to 30% too narrow, by our tests."], "structure": {"cell": {"a": 4.956}, "sites": [["Hf", "4a", 0, 0, 0], ["N", "4c", 0.25, 0.25, 0.25], ["H", "4d", 0.75, 0.75, 0.75]], "relaxed_in": "r²SCAN", "starting_structure": "a calculated one from the Open Quantum Materials Database"}, "values": {"filled_shells": {"Hf 5d": {"electrons_per_atom": 2.2, "centre_eV": -3.87, "lower_mark_eV": -6.2, "upper_mark_eV": -1.9}, "N 2p": {"electrons_per_atom": 4.2, "centre_eV": -3.0, "lower_mark_eV": -5.3, "upper_mark_eV": -1.0}, "H 1s": {"electrons_per_atom": 1.2, "centre_eV": -4.2, "lower_mark_eV": -6.3, "upper_mark_eV": -0.5}}, "shares_within_0.3_eV_of_the_valence_band_top_percent": {"N 2p": 57, "H 1s": 30, "Hf 5d": 8, "the rest": 5}, "shares_within_0.3_eV_of_the_conduction_band_bottom_percent": {"Hf 5d": 89, "N 2p": 4, "H 1s": 2, "the rest": 6}, "shares_of_the_highest_filled_state_percent": {"N 2p": 58, "H 1s": 30, "Hf 5d": 6, "the rest": 6}, "shares_of_the_lowest_empty_state_percent": {"Hf 5d": 86, "H 1s": 2, "N 2p": 1, "the rest": 11}}, "ground_state": {"method": "r²SCAN", "program": "our DFT code", "energy_above_hull_meV_per_atom": 0, "magnetic_order": "none"}, "run_times": {"this_property": ["Our DFT code, r²SCAN single point with density of states (3 atoms, 9×9×9 k-mesh, 19×19×19 k-mesh for the density of states): 14 s on 4 vCPUs (Intel Xeon)."]}}